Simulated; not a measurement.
{"formula": "C10H16ClN", "space_group": "P2_1", "property": "Bader charges", "method": {"name": "r²SCAN+rVV10, with Bader's analysis of the density", "program": "our DFT code", "known_error": "In our tests on over 100 crystals, our DFT code's and VASP's mean charges of an element differed by 0.01 e in the median, and by about 0.3 e at most, in perchlorates, where our DFT code's match a calculation with all the electrons."}, "notes": ["Sites are numbered by element in the order of the structure's list, and are given only where an element's atoms differ by 0.05 e or more.", "A Bader charge is not an oxidation state: in a salt it's usually smaller, and in an alloy it also counts how the atoms share the space.", "Our own script averages the atoms' charges, and gives any maximum of the density on a bond between two like atoms of a non-metal or metalloid to those atoms.", "The remaining notes are on the crystal's structure and ground state.", "In a crystal of molecules, the gap in r²SCAN+rVV10 was typically 35 to 45% narrower than by G₀W₀ in our tests."], "values": {"mean_charges_e": {"C": 0.02, "H": 0.1, "N": -1.13, "Cl": -0.76}, "charges_of_unlike_sites_e": {"C1": -0.05, "C2": 0.0, "C3": -0.05, "C4": -0.03, "C5": -0.03, "C6": 0.31, "C7": -0.06, "C8": 0.24, "C9": -0.06, "C10": -0.04, "H1": 0.04, "H2": 0.06, "H3": 0.48, "H4": 0.03, "H5": 0.03, "H6": 0.02, "H7": 0.48, "H8": 0.04, "H9": 0.04, "H10": 0.1, "H11": 0.07, "H12": 0.03, "H13": 0.06, "H14": 0.03, "H15": 0.08, "H16": 0.06}, "mean_basin_volumes_Å3": {"C": 10.6, "H": 6.4, "N": 10.7, "Cl": 35.3}}, "structure": {"cell": {"a": 6.986, "b": 7.232, "c": 10.694, "beta": 97.31}, "sites": [["C", "2a", 0.1029, 0, 0.0222], ["C", "2a", 0.1289, 0.9216, 0.253], ["C", "2a", 0.1577, 0.9758, 0.9028], ["C", "2a", 0.1903, 0.8974, 0.1244], ["C", "2a", 0.2494, 0.2524, 0.2924], ["C", "2a", 0.2601, 0.0536, 0.3374], ["C", "2a", 0.3003, 0.8483, 0.8834], ["C", "2a", 0.3098, 0.1487, 0.5675], ["C", "2a", 0.335, 0.7713, 0.1045], ["C", "2a", 0.3895, 0.7464, 0.985], ["H", "2a", -0.0191, 0.9743, 0.2448], ["H", "2a", -0.0102, 0.0979, 0.0362], ["H", "2a", 0.052, 0.0775, 0.4594], ["H", "2a", 0.0861, 0.056, 0.8247], ["H", "2a", 0.1043, 0.3074, 0.2949], ["H", "2a", 0.1315, 0.7873, 0.3008], ["H", "2a", 0.2049, 0.9009, 0.4933], ["H", "2a", 0.2663, 0.1042, 0.657], ["H", "2a", 0.2817, 0.2595, 0.1954], ["H", "2a", 0.2797, 0.2955, 0.5539], ["H", "2a", 0.3386, 0.8246, 0.7896], ["H", "2a", 0.3527, 0.3394, 0.3505], ["H", "2a", 0.4095, 0.0048, 0.347], ["H", "2a", 0.4028, 0.6888, 0.1829], ["H", "2a", 0.4629, 0.1221, 0.5657], ["H", "2a", 0.4996, 0.6454, 0.9711], ["N", "2a", 0.1975, 0.0401, 0.4662], ["Cl", "2a", 0.2355, 0.6414, 0.5579]], "relaxed_in": "r²SCAN+rVV10", "starting_structure": "a measured one from the Crystallography Open Database"}, "ground_state": {"method": "r²SCAN+rVV10", "program": "our DFT code", "energy_above_hull_meV_per_atom": 108, "magnetic_order": "none"}, "notes_on_the_results": {"notes": ["The basins leave out 5% of the cell, where the density is under 0.001 electrons per bohr³."]}, "run_times": {"this_property": ["Our DFT code, r²SCAN+rVV10 single point with Bader charges (56 atoms, 90 k-points): 48 s on 16 vCPUs (Intel Xeon)."]}}